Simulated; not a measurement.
{"material": "amorphous As₂₈Se₅₇Te₁₅", "family": "infrared chalcogenide glasses", "design": {"base": "Se", "second": "Te", "second_percent": 15, "third": "As", "third_percent": 28, "fourth": null, "fourth_percent": 0}, "nominal_atomic_percent": {"As": 28.0, "Se": 57.0, "Te": 15.0}, "method": "One cell of this glass, which learned potentials quenched from the melt and DFT then relaxed. One cell's values scatter about the glass's. The melts were cooled under a load, which was chosen to bring six trial glasses near their measured densities. So fast a quench leaves more disorder than a real glass has, and the composition may really crystallise or unmix. VASP then calculated the cells in r²SCAN+rVV10 at one k-point, without spin. A cell counts as relaxed if no force is over 0.15 eV/Å. A learned potential proposes how the ions follow a strain or a field, and directions in which it slides are pinned. That can leave one cell's modulus a fifth too high. The moduli are Voigt's averages, an upper bound. Neighbours are counted within 0.4 Å of the sum of their covalent radii but not across four-membered rings, and their means are over the atoms. The mean bond length averages each kind of bond's median. The formation energy is from the elements' crystals and molecules, whose runs had their own cutoff and k-meshes, with no correction. The electrons' responses are plain r²SCAN's. The spectrum is of independent electrons on a finer mesh, with the empty bands raised by HSE06's shift. Tauc's line is fitted where α is 100,000 to 400,000 per cm. The index is at 1550 nm, from that spectrum alone. The index leaves out the defects' absorption, below the Tauc gap or under 0.25 eV in r²SCAN. A nearly gapless cell's index can be a fifth from the others'.", "check_against_measurements": {"summary": "Against measurements on chalcogenide films and glasses, this method's mean error, and its root-mean-square error in a change, were: density 3% low and 4% (32 cases, and 1 with no value); Young's modulus 14% low and 20% (32 cases); index 7% high and 11% (18 cases); dielectric constant κ 4% high and 24% (8 cases, and 2 with no value); Tauc gap 22% low and 29% (27 cases). Over amorphous materials of all sorts, they were 1% high and 2% for 50 bond lengths, and 1% high and 13% for 53 coordination numbers. Between like materials the Tauc gap did no better than predicting no change. There were too few cases to judge dielectric constant κ. No formation energy or thermal conductivity was compared.", "properties": {"density": {"bar": "met", "least_change_taken_as_resolved": "10%"}, "Young's modulus": {"bar": "missed, with an error in a change of 20%, against a bar of 13% and 44% for predicting no change", "least_change_taken_as_resolved": "22%"}, "refractive index": {"bar": "missed, with an error in a change of 11%, against a bar of 3.5% and 22% for predicting no change", "least_change_taken_as_resolved": "13%"}, "mean bond length": {"bar": "missed, with an error in a change of 2.7% among films, against a bar of 2% and 22% for predicting no change", "least_change_taken_as_resolved": "4%"}, "mean coordination number": {"bar": "missed, with an error in a change of 13% (15% among films), against a bar of 10% and 69% for predicting no change", "least_change_taken_as_resolved": "17%"}}, "failed": {"Tauc gap, between like materials": "an error in a change of 29%, against a bar of 9% and 24% for predicting no change"}}, "atoms_in_the_cell": {"As": 28, "Se": 57, "Te": 15}, "density_g_per_cm3": 4.647, "youngs_modulus_gpa": 15.399, "mean_coordination": 2.3, "mean_bond_length_angstrom": 2.483, "formation_energy_ev_per_atom": 0.013, "refractive_index": 3.163, "tauc_gap_ev": 1.151, "bulk_modulus_gpa": 12.589, "shear_modulus_gpa": 5.94, "electronic_dielectric_constant": 9.322, "hse06_gap_between_levels_at_gamma_ev": 1.449, "failures": [], "structure_from_the_learned_potential": {"cubic_cell_side_angstrom": 14.506, "positions_angstrom": {"As": [[6.116, 12.727, 4.192], [8.465, 10.971, 7.331], [5.562, 3.861, 9.51], [13.404, 13.536, 3.241], [4.745, 8.562, 10.112], [5.421, 3.635, 6.199], [11.159, 12.714, 5.525], [7.006, 6.769, 2.55], [6.287, 9.746, 1.42], [4.59, 2.737, 12.749], [1.643, 10.696, 9.93], [3.33, 11.259, 2.29], [9.232, 6.45, 8.124], [11.821, 1.494, 6.613], [0.333, 9.185, 2.598], [12.296, 1.777, 9.779], [13.787, 9.746, 5.824], [7.588, 1.266, 2.918], [5.339, 11.68, 8.782], [7.919, 2.479, 12.449], [2.508, 4.827, 9.863], [3.615, 2.985, 3.39], [1.972, 1.143, 0.068], [0.626, 2.781, 11.796], [7.49, 6.395, 11.351], [0.219, 7.014, 14.389], [12.824, 12.326, 10.009], [6.795, 13.239, 0.167]], "Se": [[10.775, 2.91, 8.259], [3.692, 5.308, 2.874], [8.673, 8.477, 2.986], [1.879, 13.387, 0.642], [11.929, 3.71, 3.219], [4.333, 1.551, 0.346], [6.485, 0.541, 4.914], [10.024, 8.205, 6.65], [1.438, 7.164, 5.268], [1.332, 11.005, 5.652], [6.448, 3.977, 13.675], [4.085, 13.37, 3.153], [5.008, 6.476, 11.295], [13.889, 1.462, 7.939], [7.225, 3.558, 3.529], [6.134, 7.516, 0.459], [10.042, 6.3, 13.085], [0.661, 5.658, 8.612], [13.479, 13.488, 12.087], [11.699, 9.584, 0.031], [10.634, 11.632, 10.752], [2.619, 7.512, 0.023], [5.916, 2.056, 7.953], [6.67, 9.46, 6.636], [1.527, 5.012, 12.127], [9.775, 13.845, 10.785], [12.515, 4.078, 0.957], [7.152, 12.941, 7.873], [4.848, 9.656, 3.376], [3.824, 13.49, 9.154], [6.082, 1.23, 11.518], [7.882, 4.315, 10.129], [2.049, 2.434, 9.846], [9.745, 0.873, 4.003], [9.132, 11.517, 5.08], [11.311, 6.076, 9.394], [14.269, 6.849, 2.274], [8.04, 7.937, 9.58], [1.173, 13.82, 11.274], [3.038, 3.351, 5.689], [8.504, 0.813, 14.32], [2.405, 8.61, 10.91], [8.179, 11.644, 13.547], [0.626, 0.563, 3.99], [13.798, 10.134, 10.359], [12.271, 11.165, 7.043], [2.228, 11.836, 11.969], [13.829, 12.986, 0.899], [5.239, 5.484, 7.742], [10.511, 14.089, 7.376], [4.584, 11.007, 0.206], [13.145, 3.739, 10.855], [4.635, 10.674, 6.718], [12.829, 9.992, 3.605], [6.965, 11.564, 11.525], [5.991, 9.418, 12.011], [7.722, 12.584, 2.267]], "Te": [[13.469, 6.629, 5.608], [1.88, 7.754, 7.771], [8.753, 4.854, 1.857], [1.102, 2.518, 2.303], [11.644, 6.573, 0.618], [11.415, 0.453, 2.102], [11.125, 12.198, 1.294], [13.761, 3.944, 4.994], [10.661, 0.399, 12.909], [11.464, 7.627, 11.375], [9.876, 6.768, 4.479], [2.961, 14.37, 6.922], [14.19, 9.673, 14.435], [0.48, 13.156, 6.931], [3.046, 5.019, 0.359]]}}, "structure_relaxed_by_dft": {"cubic_cell_side_angstrom": 14.489, "positions_angstrom": {"As": [[6.103, 12.663, 4.279], [8.375, 10.996, 7.388], [5.754, 4.053, 9.593], [13.017, 12.77, 3.114], [4.721, 8.616, 10.062], [5.846, 3.726, 6.247], [11.285, 12.445, 5.739], [7.348, 6.666, 2.448], [6.811, 9.675, 1.523], [4.531, 2.743, 12.638], [1.598, 10.729, 9.914], [3.531, 10.994, 2.434], [9.051, 6.537, 8.334], [11.752, 1.4, 6.549], [0.372, 9.0, 2.39], [12.18, 1.914, 9.684], [14.329, 9.386, 5.819], [7.535, 1.229, 2.894], [5.226, 11.903, 8.826], [7.986, 2.714, 12.88], [2.478, 4.699, 9.556], [3.939, 3.07, 3.326], [1.696, 1.184, 0.264], [0.509, 2.951, 11.748], [7.404, 6.603, 11.599], [0.154, 6.89, 14.25], [12.75, 12.322, 9.916], [6.182, 12.969, 0.311]], "Se": [[10.696, 2.968, 8.074], [3.717, 5.366, 2.679], [8.749, 8.594, 2.643], [1.749, 13.371, 0.802], [12.012, 3.503, 2.88], [4.057, 1.563, 0.259], [6.344, 0.622, 4.869], [9.415, 8.024, 6.446], [1.605, 7.64, 5.024], [1.467, 11.125, 5.571], [6.195, 4.005, 13.916], [4.019, 13.223, 3.243], [4.881, 6.489, 11.16], [13.809, 1.513, 7.887], [7.343, 3.584, 3.384], [6.196, 7.534, 0.529], [10.261, 5.938, 12.684], [0.661, 5.606, 8.26], [13.499, 13.655, 11.92], [11.461, 9.28, 0.364], [10.632, 11.636, 10.899], [2.548, 7.56, 14.389], [6.201, 2.202, 8.083], [6.493, 9.498, 6.861], [1.537, 5.152, 11.807], [9.628, 13.762, 10.838], [12.792, 3.909, 0.714], [7.159, 13.004, 7.884], [5.297, 9.752, 3.524], [3.81, 13.803, 9.052], [6.295, 1.421, 11.64], [8.002, 4.537, 10.446], [1.874, 2.36, 9.812], [9.632, 0.777, 4.085], [9.125, 11.489, 5.152], [11.413, 6.35, 9.109], [14.175, 6.677, 2.144], [8.152, 8.147, 9.887], [1.237, 13.832, 11.188], [3.482, 3.563, 5.642], [8.64, 0.894, 14.449], [2.343, 8.576, 10.744], [7.872, 11.708, 13.599], [0.721, 0.7, 4.378], [13.777, 10.165, 10.475], [12.302, 10.84, 7.126], [2.239, 11.84, 11.948], [13.865, 12.982, 0.823], [5.593, 5.611, 7.738], [10.603, 13.958, 7.484], [4.545, 11.112, 0.237], [13.062, 3.912, 10.709], [4.553, 10.82, 6.777], [13.032, 9.795, 3.692], [6.781, 11.611, 11.513], [5.721, 9.518, 12.062], [7.548, 12.575, 2.28]], "Te": [[12.789, 6.423, 5.409], [1.97, 7.722, 7.558], [8.758, 4.623, 1.452], [1.328, 2.457, 2.681], [11.652, 6.425, 0.372], [11.456, 0.464, 2.333], [10.968, 12.194, 1.614], [13.577, 3.855, 4.964], [10.573, 0.617, 12.796], [11.594, 7.626, 11.241], [10.049, 5.986, 5.08], [2.741, 0.007, 6.77], [13.91, 9.571, 14.354], [0.362, 13.056, 6.927], [2.978, 5.077, 0.2]]}}, "run_times": ["melt and quench on a learned NEP in LAMMPS, and an anneal on PET-MAD-S 1.6, 6 runs (100 atoms): 1,005 to 1,396 s each on 4 vCPUs (AMD EPYC).", "r²SCAN+rVV10 relaxation in VASP, 6 runs (100 atoms): 525 to 1,674 s each on 16 vCPUs (AMD EPYC, Intel Xeon).", "r²SCAN response to a field in VASP, with no result, 2 runs: 107 to 159 s each on 16 vCPUs (AMD EPYC).", "r²SCAN+rVV10 elastic constants in VASP, 6 runs (100 atoms): 925 to 1,337 s each on 16 vCPUs (AMD EPYC).", "HSE06 levels in VASP, 4 runs (100 atoms): 219 to 444 s each on 16 vCPUs (AMD EPYC).", "r²SCAN optical spectrum in VASP, 4 runs (100 atoms): 406 to 1,677 s each on 16 vCPUs (AMD EPYC, Intel Xeon).", "r²SCAN response to a field in VASP, 2 runs (100 atoms): 2,557 to 4,727 s each on 16 vCPUs (AMD EPYC).", "r²SCAN+rVV10 force constants in VASP, 2 runs (100 atoms): 481 to 749 s each on 16 vCPUs (AMD EPYC, Intel Xeon)."]}